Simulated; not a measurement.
{"formula": "Ti6NbMo2", "space_group": "P-3m1", "property": "Bader charges", "method": {"name": "r²SCAN, with Bader's analysis of the density", "program": "our DFT code", "known_error": "In our tests on over 100 crystals, our DFT code's and VASP's mean charges of an element differed by 0.01 e in the median, and by about 0.3 e at most, in perchlorates, where our DFT code's match a calculation with all the electrons."}, "notes": ["Sites are numbered by element in the order of the structure's list, and are given only where an element's atoms differ by 0.05 e or more.", "A Bader charge is not an oxidation state: in a salt it's usually smaller, and in an alloy it also counts how the atoms share the space.", "Our own script averages the atoms' charges, and gives any maximum of the density on a bond between two like atoms of a non-metal or metalloid to those atoms.", "Electrons between the atoms, as in an electride, count as an atom's unless the density has a maximum there."], "caution": "The crystal's structure or ground state is in some doubt; see the notes after the results.", "structure": {"cell": {"a": 4.737, "c": 7.746}, "sites": [["Ti", "2c", 0, 0, 0.331], ["Ti", "2d", "1/3", "2/3", 0.1295], ["Ti", "2d", "1/3", "2/3", 0.766], ["Nb", "1a", 0, 0, 0], ["Mo", "2d", "1/3", "2/3", 0.4456]], "relaxed_in": "r²SCAN", "starting_structure": "a calculated one from the Alexandria database"}, "values": {"mean_charges_e": {"Ti": 0.72, "Nb": -1.61, "Mo": -1.35}, "charges_of_unlike_sites_e": {"Ti1": 0.77, "Ti2": 0.63, "Ti3": 0.75}, "mean_basin_volumes_Å3": {"Ti": 13.0, "Nb": 26.9, "Mo": 22.8}}, "ground_state": {"method": "r²SCAN", "program": "our DFT code", "energy_above_hull_meV_per_atom": 69, "magnetic_order": "ferrimagnetic"}, "notes_on_the_results": {"notes": ["The remaining notes are on the crystal's structure and ground state.", "DFT often gives a metal weak moments that the real one lacks, so this one's may not be real."]}, "run_times": {"this_property": ["Our DFT code, r²SCAN single point with Bader charges (9 atoms, 756 k-points, spin-polarised): 31 s on 16 vCPUs (AMD EPYC)."]}}